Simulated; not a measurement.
{"formula": "WOF4", "space_group": "P-1", "property": "relaxed structure and ground state", "method": {"name": "PBEsol", "program": "VASP 6.6.1", "in_general": "The crystal is relaxed with density functional theory in VASP, a plane-wave PAW code, using PBEsol, a GGA functional, with spin. DFT starts from a learned potential's guess (PET-MAD or PET-OMat) where that lies near the starting structure, and from the starting structure too where the guess goes far. A few collinear magnetic orders are tried wherever a moment survives, and the relaxation keeps the starting symmetry unless such an order lowers it. All this is at 0 K, for perfectly ordered crystals, without zero-point energy, spin–orbit coupling, a Hubbard U or long-range dispersion forces. VASP gives the energies, forces and stresses, and our own optimiser moves the atoms and the cell, with the stress corrected for the finite cutoff.", "caveats": ["The real crystal has rings of four W joined through F, with O and F mixed on outer sites. This is an ordered model of it, in P-1."]}, "caution": "Some of these results are doubtful; see the notes after them.", "values": {"volume_Å3_per_atom": 18.78, "density_g_per_cm3": 4.06, "formation_energy_eV_per_atom": -2.589, "band_gap_eV": 4.6, "least_direct_gap_eV": 4.61, "magnetic_order": "none"}, "structure": {"cell": {"a": 5.788, "b": 9.097, "c": 9.161, "alpha": 110.72, "beta": 91.56, "gamma": 91.04}, "sites": [["W", "2i", 0.0154, 0.1814, 0.282], ["W", "2i", 0.2325, 0.7309, 0.2635], ["O", "2i", 0.1179, 0.1611, 0.1059], ["O", "2i", 0.329, 0.5531, 0.2498], ["F", "2i", 0.0756, 0.3155, 0.7975], ["F", "2i", 0.0993, 0.6197, 0.6591], ["F", "2i", 0.1221, 0.798, 0.4741], ["F", "2i", 0.0948, 0.9785, 0.2903], ["F", "2i", 0.2743, 0.2564, 0.4117], ["F", "2i", 0.2796, 0.9057, 0.7703], ["F", "2i", 0.2986, 0.7336, 0.0693], ["F", "2i", 0.5138, 0.1394, 0.648]], "relaxed_in": "PBEsol", "starting_structure": "a guess, made by exchanging O and F in an entry of the Crystallography Open Database", "before_relaxation": {"space_group": "P-1", "cell": {"a": 5.15, "b": 8.676, "c": 8.676, "alpha": 112.42, "beta": 93, "gamma": 93}, "sites": [["W", "2i", 0, 0.2059, 0.2941], ["W", "2i", 0.2649, 0.7368, 0.2368], ["O", "2i", 0.1081, 0.1684, 0.1078], ["O", "2i", 0.3448, 0.5554, 0.228], ["F", "2i", 0.0782, 0.3331, 0.8331], ["F", "2i", 0.1081, 0.6078, 0.6684], ["F", "2i", 0.1285, 0.7816, 0.4734], ["F", "2i", 0.1285, 0.9734, 0.2816], ["F", "2i", 0.3103, 0.2844, 0.4224], ["F", "2i", 0.3103, 0.9224, 0.7844], ["F", "2i", 0.3448, 0.728, 0.0554], ["F", "2i", 0.4419, 0.1355, 0.6355]]}}, "notes_on_the_results": {"notes": ["Relaxed WOF₄: space group P-1, 24 atoms in the primitive cell, 18.78 Å³ per atom, 4.06 g/cm³", "Neighbours: W1 and W2 have 1 O at 1.68 Å and 5 F (4 at 1.84 to 1.94 and 1 at 2.34 Å) [WOF₅ octahedron, uneven bonds, angles 78 to 102°]. O1 and O2 have 1 W at 1.68 Å. F1, F2, F5, F6, F7 and F8 have 1 W at 1.84 to 1.85 Å. F3 and F4 have 2 W (1 at 1.94 and 1 at 2.34 Å) (167 to 170° apart).", "The strongest bonds, judged by their lengths, form separate W₄O₄F₁₆ groups, and the shortest contact between those is F–F at 2.98 Å.", "DFT ends in this structure both from the starting structure and from a learned potential's guess.", "Formation energy: −2.589 eV per atom, from bcc W (space group Im-3m), O₂ molecules and F₂ molecules.", "Magnetism: no moments survive from a start with parallel spins.", "Band gap (PBEsol): 4.60 eV, indirect, from the zone-boundary point k = (0.5, 0, 0) to a point near k = (0.24, 0.2, 0.15). The least direct gap is 4.61 eV, at the zone-boundary point k = (0.5, 0, 0). Here k is in the reciprocal axes of the conventional cell."], "on_the_method": {"caveats": ["Its layers, chains or molecules are all but unbound in this functional, so its volume probably depends on where the relaxation stopped."]}}, "run_times": {"this_calculation": ["The learned potential PET-MAD, first guess at the structure, which DFT may not use (24 atoms): 15 s on 4 vCPUs (AMD EPYC).", "VASP, PBEsol single point, 2 runs (24 atoms, 16 k-points, spin-polarised, light settings): 75 s to 3.6 min each on 32 vCPUs.", "The learned potential PET-OMat, finite-difference Hessian to precondition DFT's relaxation, 7 runs (24 atoms): 12 to 18 s each on 4 vCPUs (AMD EPYC), summing to 1.7 min.", "VASP, PBEsol relaxation, 7 runs (24 atoms): from 4.2 min (12 k-points, 3 steps) to 20 min (12 k-points, 21 steps) on 32 vCPUs, summing to 75 min.", "VASP, PBEsol single point with band energies (24 atoms, 24 k-points, bands at 91 k-points): 6.7 min on 32 vCPUs (Intel Xeon).", "Together these used 46 vCPU-hours."]}}